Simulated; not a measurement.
{"formula": "SiO2", "space_group": "P2_12_12_1", "property": "relaxed structure and formation energy", "method": {"name": "r²SCAN", "program": "dft", "known_error": "On oxides and halides in our tests, it missed measured formation enthalpies by 0.07 eV per atom and volumes by 1% on average. Its competing phases and elements may have used any of our builds. Put on one zero, their energies agreed within 0.13 meV per atom in nine of ten, but about one magnetic run in fifty ended in another state."}, "notes": ["DFT took every step of the relaxation. No distortion of lower symmetry was looked for, except any that an order of spins or orbitals brings, so the crystal may be unstable against one.", "The hull is built from a list of measured and predicted phases of these elements, in the same method. Most of those were relaxed by a learned potential and then loosely by DFT, which in a few left the potential's cell as it was.", "A label such as Si1 counts that element's sites, in the structure's order.", "The formation energy is relative to diamond Si and O₂ molecules.", "A real form can lie above another if it is made at high pressure or temperature. DFT can also misrank two forms, as r²SCAN puts rutile above anatase, and hcp Co above bcc.", "The gap in r²SCAN is typically 20 to 30% too narrow, by our tests."], "caution": "Some of these results are doubtful; see the notes after them.", "values": {"formation_energy_eV_per_atom": -3.012, "energy_above_hull_meV_per_atom": 10, "cohesive_energy_eV_per_atom": 6.46, "band_gap_eV": 6.34, "gap_is_direct": true, "least_direct_gap_eV": 6.34, "density_g_per_cm3": 2.22, "volume_Å3_per_atom": 15.0, "magnetic_order": "none", "dimensions_of_bonding": 3, "is_polar": false, "nearest_neighbours_Å": {"Si–O": 1.6}, "neighbours": {"Si1, Si2, Si3, Si4, Si5 and Si6": "4 O at 1.60 to 1.62 Å [SiO₄ tetrahedron]", "O1, O2, O3, O4, O5, O6, O8, O10, O11 and O12": "2 Si at 1.60 to 1.62 Å (142 to 167° apart)", "O7": "2 Si at 1.60 Å (172° apart)", "O9": "2 Si at 1.61 Å (142° apart)"}, "shortest_distances_of_other_pairs_Å": {"Si–Si": 3.05}, "lowest_mixture_of_other_formulas": [{"formula": "Si6O13", "space_group": "C2/m", "share_of_atoms": 0.745, "formation_energy_eV_per_atom": -2.693, "structure_is_from": "the Materials Project"}, {"formula": "Si5O8", "space_group": "P1", "share_of_atoms": 0.255, "formation_energy_eV_per_atom": -2.453, "structure_is_from": "the Materials Project"}], "energy_above_that_mixture_meV_per_atom": -380}, "measured": ["Measured at 413 K: a = 4.987 Å, b = 8.199 Å and c = 26.163 Å (Hirose et al., Journal of Mineralogical and Petrological Sciences, 2005; COD 9013493). That crystal was hot, and may have another form when cold. The relaxed one has no thermal expansion. The relaxed volume is 0.9% larger. In the measured cell, the relaxed fractional coordinates put the farthest atom 0.31 Å from its measured place.", "Measured on SiO2 (phase not stated): band gap 9.0 eV (300 K).", "Measured on SiO2 (quartz, P3121): band gap 9.0 eV (approximate).", "Measured on SiO2 (phase not stated): band gap 8.8 eV (approximate value).", "Measured on SiO2 (α-quartz, P3121): cohesive energy 1857 kJ/mol (298 K, atomisation enthalpy at 25 °C).", "Measured on SiO2 (α-tridymite): cohesive energy 6.3675 eV per atom (0 K).", "Measured on SiO2 (quartz, P3121): cohesive energy 1851 kJ/mol (0 K).", "Measured on SiO2 (amorphous, fused quartz): density 2200 kg/m³ (298 K).", "Measured on SiO2 (hexagonal): density 2.65 g/cm³ (298 K).", "Measured on SiO2 (hexagonal quartz-like): density 2.65 g/cm³.", "Measured on SiO2 (low-temperature quartz, P3121): formation enthalpy -911.5 kJ/mol (298 K).", "Measured on SiO2 (phase not stated): formation enthalpy -217.5 kcal/mol (298 K, rotating bomb calorimetry).", "Measured on SiO2 (phase not stated): formation enthalpy -910.7 kJ/mol (298 K).", "Measured on SiO2 (P42/mnm): optical gap 8.75 eV (single crystal, 290 K, optical absorption threshold).", "Measured on SiO2 (P3221): volume 12.56 Å³/atom (diffraction).", "Measured on SiO2 (P3121): volume 12.58 Å³/atom (diffraction)."], "structure": {"cell": {"a": 4.929, "b": 8.3, "c": 26.396}, "sites": [["Si", "4a", 0.0096, 0.1856, 0.028], ["Si", "4a", -0.0101, 0.7972, 0.3606], ["Si", "4a", -0.0111, 0.8315, 0.6956], ["Si", "4a", 0.1523, 0.6715, 0.1379], ["Si", "4a", 0.1522, 0.7059, 0.806], ["Si", "4a", 0.1512, 0.8111, 0.0281], ["O", "4a", 0.1185, 0.5138, 0.8044], ["O", "4a", 0.0719, 0.7395, 0.0828], ["O", "4a", 0.1182, 0.4793, 0.1385], ["O", "4a", 0.1163, 0.0033, 0.0287], ["O", "4a", 0.0865, 0.7411, 0.4162], ["O", "4a", 0.0375, 0.2313, 0.515], ["O", "4a", 0.0789, 0.7804, 0.7516], ["O", "4a", 0.0363, 0.2527, 0.3192], ["O", "4a", 0.0364, 0.2842, 0.6505], ["O", "4a", 0.2463, 0.8192, 0.6579], ["O", "4a", 0.2467, 0.786, 0.3228], ["O", "4a", 0.2473, 0.6975, 0.5097]], "relaxed_in": "r²SCAN", "before_relaxation": {"source": "a measured one from the Crystallography Open Database", "space_group": "P2_12_12_1", "cell": {"a": 4.987, "b": 8.199, "c": 26.163}, "sites": [["Si", "4a", 0.0019, 0.1843, 0.0282], ["Si", "4a", 0.0043, 0.8012, 0.3607], ["Si", "4a", 0.0046, 0.826, 0.6945], ["Si", "4a", 0.1112, 0.6786, 0.139], ["Si", "4a", 0.1131, 0.6987, 0.8054], ["Si", "4a", 0.118, 0.8118, 0.0278], ["O", "4a", 0.058, 0.514, 0.8065], ["O", "4a", 0.063, 0.743, 0.0825], ["O", "4a", 0.065, 0.49, 0.1403], ["O", "4a", 0.068, 0.001, 0.0299], ["O", "4a", 0.072, 0.741, 0.4177], ["O", "4a", 0.082, 0.227, 0.5107], ["O", "4a", 0.086, 0.766, 0.7484], ["O", "4a", 0.088, 0.265, 0.3238], ["O", "4a", 0.09, 0.285, 0.6564], ["O", "4a", 0.246, 0.801, 0.6572], ["O", "4a", 0.247, 0.775, 0.3246], ["O", "4a", 0.249, 0.715, 0.5089]]}}, "notes_on_the_results": {"notes": ["Through its 4 O, each Si shares corners with 4 Si (Si–O–Si 142 to 172°).", "Started from a learned potential's guess instead, DFT ends with 72 of the 72 atoms over 0.15 Å from the places that are given, by up to 0.82 Å for O. That is 85 meV lower for all 72 atoms together.", "The crystal lies 10 meV per atom above another structure of this formula, a measured one (COD 9005017) in space group P3_221. That structure has a formation energy of −3.021 eV per atom and 12.6 Å³ per atom, and is listed with 9 atoms in its primitive cell. On its own mesh of k-points, that structure's gap is 6.6 eV in r²SCAN.", "No moments survive from a start with parallel spins.", "The band gap is direct, at Γ."]}, "run_times": {"relaxation_and_ground_state": ["The learned potential PET-MAD, first guess at the structure, which DFT may not use (72 atoms): 47 s on 4 vCPUs (AMD EPYC).", "r²SCAN single point, 3 runs (72 atoms): from 1.9 min to 2.2 min (both of those: 15 k-points, spin-polarised) on 4 vCPUs (Intel Xeon), summing to 6.1 min.", "r²SCAN relaxation, 3 runs (72 atoms): from 34 s (36 k-points, 2 steps) to 79 s (15 k-points, 16 steps) on 16 vCPUs (AMD EPYC), summing to 2.5 min.", "r²SCAN relaxation (72 atoms, 8 k-points, 7 steps): 4 s on one H100 GPU.", "r²SCAN relaxation (72 atoms, 15 k-points, 7 steps): 2.0 min on 4 vCPUs (Intel Xeon 6975P-C).", "r²SCAN single point with band energies (72 atoms, 15 k-points, bands at 41 k-points): 4 s on one H100 GPU.", "r²SCAN single point with band energies (72 atoms, 15 k-points, bands at 19 k-points): 71 s on 4 vCPUs (AMD EPYC 9R45).", "Together these used 81 vCPU-minutes and 9 s of an H100."]}}